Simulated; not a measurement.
{"formula": "YFe2Ga2B", "space_group": "P4/mmm", "property": "magnetic ordering temperature, exchange couplings and magnons", "method": {"name": "r²SCAN linear response, with a classical Monte Carlo", "program": "The DFT code and UppASD 6.0.2"}, "notes": ["The spins are turned slightly, with all the electrons free to relax, and the energy is mapped on E = −Σ J e·e over pairs of unit vectors, so a positive J favours parallel spins.", "The model leaves out anisotropy, which can hold a collinear order against a small gain.", "The Curie–Weiss temperature is much rougher than an ordering temperature, and can have the wrong sign where couplings compete.", "A coupling's neighbours are the number of such pairs that an atom of its first site has, on average.", "The remaining notes are on the crystal's structure and ground state.", "r²SCAN puts the magnetic metals Cr, Fe and Co too low in energy beside many of their compounds, so one that has been made can seem unstable, most of all where that element is among its competing phases.", "r²SCAN can give a metal moments that are too large, or that the real one lacks, and can choose the wrong order."], "caution": "Some of these results are doubtful; see the notes after them.", "structure": {"cell": {"a": 4.005, "c": 5.45}, "sites": [["Y", "1a", 0, 0, 0], ["Fe", "2e", 0, 0.5, 0.5], ["Ga", "2h", 0.5, 0.5, 0.2292], ["B", "1b", 0, 0, 0.5]], "relaxed_in": "r²SCAN", "starting_structure": "a calculated one from the Alexandria database"}, "values": {"neel_temperature_K": null, "mean_field_temperature_K": null, "curie_weiss_temperature_K": 67, "model_keeps_the_order": false, "magnon_bandwidth_meV": null, "mean_spins_with_what_they_induce_μB": {"Fe": 2.04}, "chief_couplings": [{"pair": "Fe–Fe", "distance_Å": 2.83, "neighbours": 2, "spins": "parallel", "J_meV": 87.6}, {"pair": "Fe–Fe", "distance_Å": 2.83, "neighbours": 2, "spins": "opposed", "J_meV": -69.7}, {"pair": "Fe–Fe", "distance_Å": 4.01, "neighbours": 2, "spins": "opposed", "J_meV": -18.0}, {"pair": "Fe–Fe", "distance_Å": 4.01, "neighbours": 2, "spins": "opposed", "J_meV": 7.0}, {"pair": "Fe–Fe", "distance_Å": 5.45, "neighbours": 2, "spins": "parallel", "J_meV": 3.0}, {"pair": "Fe–Fe", "distance_Å": 6.14, "neighbours": 4, "spins": "opposed", "J_meV": -2.0}, {"pair": "Fe–Fe", "distance_Å": 6.14, "neighbours": 4, "spins": "parallel", "J_meV": -0.9}, {"pair": "Fe–Fe", "distance_Å": 6.76, "neighbours": 4, "spins": "opposed", "J_meV": 4.1}, {"pair": "Fe–Fe", "distance_Å": 6.76, "neighbours": 4, "spins": "opposed", "J_meV": -3.7}, {"pair": "Fe–Fe", "distance_Å": 8.36, "neighbours": 8, "spins": "parallel", "J_meV": -1.6}, {"pair": "Fe–Fe", "distance_Å": 8.36, "neighbours": 8, "spins": "opposed", "J_meV": -1.0}]}, "ground_state": {"method": "r²SCAN", "program": "dft", "energy_above_hull_meV_per_atom": 123, "magnetic_order": "antiferromagnetic"}, "notes_on_the_results": {"notes": ["With all its spins parallel, the crystal lies 59 meV per spin above this order in r²SCAN, which is far more than in the model. So its spins don't follow the model, and none of these values can be relied on.", "In this calculation it is a metal.", "All of one atom's couplings add up to: Fe +350 meV. In such a sum each counts as positive where it favours this order. The model fades them out between 12 and 24 Å, and each sum is of the faded ones, though the chief couplings are given whole. Pairs that the crystal's symmetry relates have different couplings in this order, which no Heisenberg model on a rigid lattice would give. One cause may be that the order strains the cell, so that the pairs' lengths differ from those listed by up to 0.03 Å. The couplings are therefore averaged for all but the magnons, and then add up to: Fe +47.0 meV. In the model, parallel spins lie 15 meV per spin above this order, with the structure held.", "Cooled in UppASD, the model ends in another collinear order, 17 meV per spin below this order. That gain is 41.7% of the cooled state's energy. In that state the Fe–Fe pairs at 4.01 Å that are opposed in this order have a mean cosine of 0.00, and the Fe–Fe pairs at 6.76 Å that are opposed in this order have a mean cosine of 0.00.", "In a classical Monte Carlo (UppASD) the cooled state orders at 231 K, against 312 K in mean field. Since that state isn't the collinear order that was calculated, neither of its temperatures is given as a value. Couplings from small turns may not hold so far from the calculated order, so they suggest only that turning some spins would lower it.", "The response is on a k-mesh of 500 points, with a smearing of 0.1 eV.", "A metal's distant couplings converge slowly. In our test on 142 metals of up to 16 atoms, by the force theorem, a k-mesh 1.5 times as fine, with the couplings faded out by 36 Å, changed the mean-field temperature by a median 1%. It changed those stiffnesses and magnon speeds that we would give as values by a median 3%, and one in ten by over 14%, and it reversed the order's stability against small turns in 9 of the metals.", "The remaining notes are on the crystal's structure and ground state.", "In its magnetic order, a distortion strains the crystal by up to 1.2%, which is averaged out in the structure that is given."]}, "run_times": {"this_property": ["r²SCAN single point (12 atoms, 96 k-points, spin-polarised, light settings): 15 s on 4 vCPUs (AMD EPYC).", "r²SCAN single point with exchange couplings (12 atoms, 500 k-points, spin-polarised): 9.6 min on 8 vCPUs (Intel Xeon).", "UppASD, classical Heisenberg Monte Carlo temperature scan with the model's ground state and spin waves (4 spins and 2,656 couplings per cell, supercells of some thousands of spins): 5.7 min on 4 vCPUs (AMD EPYC).", "Together these used 1.7 vCPU-hours."]}}